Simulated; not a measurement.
{"material": "amorphous Ni₆₄Zr₂₀Ta₁₆", "family": "amorphous metals", "design": {"base": "Ni", "second": "Ta", "second_percent": 16, "third": "Zr", "third_percent": 20, "fourth": null, "fourth_percent": 0}, "nominal_atomic_percent": {"Ni": 64.0, "Ta": 16.0, "Zr": 20.0}, "method": "The learned potential PET-MAD-S 1.6 cooled 6 melts of about 100 atoms (starting temperature 2000 to 2600 K) at 15 to 20 K/ps, with its pressure corrected to DFT's, to 45% of their starting temperature, and then to 300 K in a few ps. r²SCAN then relaxed each glass's atoms and volume at 0 K. So fast a quench leaves more disorder than a real glass has, and the composition may really crystallise or unmix. VASP then calculated the cells in r²SCAN at one k-point, without spin. A cell counts as relaxed if no force is over 0.15 eV/Å. For the moduli, our DFT code relaxed the atoms of each cell further, to a tolerance of 0.01 eV/Å, in r²SCAN at one k-point, at VASP's volume and with spin treated as in VASP. In the cells that gave moduli, atoms moved by up to 0.31 Å, so some of the moduli are of a slightly different structure from the other values'. Our DFT code then relaxed the atoms again under each of six strains, at ±1%. A cell gives no moduli if an atom then moves by over 0.15 Å. The cells that stay elastic may be stiffer than the others. One k-point is coarse for a metal, so a finer mesh could move the moduli either way. The moduli are Voigt's averages, an upper bound. Neighbours are counted within the mean of their solid-angle shells, and their means are over the atoms. The mean bond length averages each kind of bond's median. In the list of neighbours alone, the pairs of Ta and Zr with any metal are instead counted up to the first minimum in each pair's radial distribution function, pooled over our metallic glasses: 3.54 Å for Ni–Ta, 3.74 Å for Ni–Zr, 3.94 Å for Ta–Ta, 4.04 Å for Ta–Zr and 4.18 Å for Zr–Zr. Those minima are broad, and cutoffs that were 0.1 Å shorter would lower the count around Ta by 2% and Zr by 2%. The longest of those pairs needn't touch. The solid-angle shells leave out a large atom's furthest neighbours, so the mean coordination number is under this list's average of 13.2, and the mean bond length is shorter than it would be over this list's pairs. Counts up to those minima weren't in the check against measurements. The formation energy is from the elements' crystals and molecules, whose runs had their own cutoff and k-meshes, with no correction.", "check_against_measurements": {"summary": "Against measurements on amorphous metals, this method's mean error, and its root-mean-square error in a change, were: density 3% high and 9% (31 cases); Young's modulus 9% low and 17% (58 cases, and 2 with no value). Over amorphous materials of all sorts, they were 1% high and 2% for 50 bond lengths, and 1% high and 13% for 53 coordination numbers. No formation energy or thermal conductivity was compared. Magnetisations were compared almost only for alloys rich in Fe, Co and Ni. The spins start parallel, so a dilute alloy can keep a moment here and really be no ferromagnet, as Co₄₅Y₅₅ did, with 0.12 T. Moduli for which DFT relaxed the atoms under strain, as here, weren't compared with measurements. In those that were, a learned potential proposed how the atoms shift, which relaxes them less fully, and so gives stiffer values. So this record's method is probably further below measured moduli, on average, than that comparison shows.", "properties": {"density": {"bar": "missed, with an error in a change of 9%, against a bar of 5.5% and 80% for predicting no change", "least_change_taken_as_resolved": "10%"}, "Young's modulus": {"bar": "unchecked", "least_change_taken_as_resolved": "22%"}}}, "density_g_per_cm3": {"mean": 10.063, "standard_error": 0.003, "cells": 6}, "youngs_modulus_gpa": {"mean": 120.311, "standard_error": 3.655, "cells": 5}, "mean_coordination": {"mean": 11.92, "standard_error": 0.042, "cells": 6}, "mean_bond_length_angstrom": {"mean": 2.691, "standard_error": 0.004, "cells": 6}, "formation_energy_ev_per_atom": {"mean": -0.261, "standard_error": 0.002, "cells": 6}, "reuss_lower_bound_on_youngs_modulus_gpa": 112.07, "neighbours": {"Ni": {"Ni": {"number": 5.906, "median_distance_angstrom": 2.539}, "Ta": {"number": 2.294, "median_distance_angstrom": 2.619}, "Zr": {"number": 3.375, "median_distance_angstrom": 2.759}}, "Ta": {"Ni": {"number": 9.177, "median_distance_angstrom": 2.619}, "Ta": {"number": 2.771, "median_distance_angstrom": 3.106}, "Zr": {"number": 3.24, "median_distance_angstrom": 3.27}}, "Zr": {"Ni": {"number": 10.8, "median_distance_angstrom": 2.759}, "Ta": {"number": 2.592, "median_distance_angstrom": 3.27}, "Zr": {"number": 3.617, "median_distance_angstrom": 3.416}}}, "notes_on_the_results": {"remarks": ["Cell 5 gave no elastic constants. An atom moved by over 0.15 Å under a strain of 1%, which doesn't count as elastic."]}, "run_times": ["tight r²SCAN relaxation in our DFT code, 6 runs (100 atoms): 40 to 126 s each on 16 vCPUs (AMD EPYC).", "r²SCAN relaxations in our DFT code at a strain of each sign, 32 runs (100 atoms): 60 to 229 s each on 16 vCPUs (AMD EPYC, Intel Xeon)."]}